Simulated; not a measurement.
{"series": "recombinative desorption, as the site changes (reaction: Cl* + H* → HCl(g); crystal: Si; face: (001)-2×1; cover of the other sites: none; a guest atom: with one Ga atom in the nearest like top site that isn't bonded to the site)", "what_changes": "the site", "about": "These values are gathered from the members' own records, and the series may have further members that aren't given here. A pair of members is compared in the methods that have both. The methods disagree on it if two put it in opposite orders, each by more than any stated margin, and it's otherwise too close to tell if one is within that margin. Signs are counted likewise. A percentage is null where the mean size is within the margin. Agreement between methods doesn't show that they're right.", "quantities": [{"quantity": "the largest rise on the whole way from the reactants to the products, any desorption included, in eV", "methods_and_checks": ["Plane-wave PAW DFT on slabs in the DFT code, with no zero-point terms. A learned potential proposed the structures, r²SCAN+rVV10 converged them, and any other method is a single point on those. This sort of step missed our check against measurements. Against 6 measured barriers to the desorption of H₂ from Si, Ge and diamond, and of HCl and HBr from Ge, with zero-point terms added and the lowest of our mechanisms for each, r²SCAN+rVV10 was off by 0.33 eV on average (15% of their mean size), and too high in 4. On the same structures the error was 0.34 eV (15%) in HSE06-D3(BJ), 0.43 eV (19%) in rev-vdW-DF2, 0.49 eV (21%) in RPBE. Of 8 differences over 0.3 eV between those cases, r²SCAN+rVV10 had the right sign in 8, and was off by 0.63 eV (39%) on average. Most of the references rest on desorption peaks with an assumed prefactor, and are uncertain by about 15%. The largest misses, on diamond, are each for one mechanism. RPBE has no dispersion term, so can put a state that dispersion binds, as it does a large adsorbed molecule, far too high. The methods' agreement is therefore also counted without it."], "members": [{"member": "at neighbouring atoms of two dimers in one row (Si–Cl and Si–H)", "note": "Its own record lists a doubt.", "r²SCAN+rVV10": 2.8, "HSE06-D3(BJ)": 2.7, "rev-vdW-DF2": 2.36, "RPBE": 2.09}, {"member": "at the two atoms of one dimer (Si–Cl and Si–H)", "note": "No saddle was found. Its own record lists a doubt.", "r²SCAN+rVV10": 2.93, "HSE06-D3(BJ)": 2.88, "rev-vdW-DF2": 2.67, "RPBE": 2.34}], "agreement": {"margin": 0.03, "all methods but RPBE": {"on_each_member's_sign": {"agree": 2, "disagree": 0}, "on_each_pair's_order": {"agree": 1, "disagree": 0}}, "all methods": {"on_each_member's_sign": {"agree": 2, "disagree": 0}, "on_each_pair's_order": {"agree": 1, "disagree": 0}}, "HSE06-D3(BJ) against r²SCAN+rVV10": {"on_each_member's_sign": {"agree": 2, "disagree": 0}, "on_each_pair's_order": {"agree": 1, "disagree": 0}, "mean_difference": -0.075, "mean_absolute_difference_as_percent_of_the_mean_size": 2.6, "mean_absolute_difference_in_changes_between_members_as_percent_of_their_mean_size": 38.5}, "rev-vdW-DF2 against r²SCAN+rVV10": {"on_each_member's_sign": {"agree": 2, "disagree": 0}, "on_each_pair's_order": {"agree": 1, "disagree": 0}, "mean_difference": -0.35, "mean_absolute_difference_as_percent_of_the_mean_size": 12.2, "mean_absolute_difference_in_changes_between_members_as_percent_of_their_mean_size": 138.5}, "RPBE against r²SCAN+rVV10": {"on_each_member's_sign": {"agree": 2, "disagree": 0}, "on_each_pair's_order": {"agree": 1, "disagree": 0}, "mean_difference": -0.65, "mean_absolute_difference_as_percent_of_the_mean_size": 22.7, "mean_absolute_difference_in_changes_between_members_as_percent_of_their_mean_size": 92.3}}}, {"quantity": "the reaction energy, in eV", "methods_and_checks": ["Plane-wave PAW DFT on slabs in the DFT code, with no zero-point terms. A learned potential proposed the structures, r²SCAN+rVV10 converged them, and any other method is a single point on those. This sort of step missed our check against measurements. Against 6 measured barriers to the desorption of H₂ from Si, Ge and diamond, and of HCl and HBr from Ge, with zero-point terms added and the lowest of our mechanisms for each, r²SCAN+rVV10 was off by 0.33 eV on average (15% of their mean size), and too high in 4. On the same structures the error was 0.34 eV (15%) in HSE06-D3(BJ), 0.43 eV (19%) in rev-vdW-DF2, 0.49 eV (21%) in RPBE. Of 8 differences over 0.3 eV between those cases, r²SCAN+rVV10 had the right sign in 8, and was off by 0.63 eV (39%) on average. Most of the references rest on desorption peaks with an assumed prefactor, and are uncertain by about 15%. The largest misses, on diamond, are each for one mechanism. RPBE has no dispersion term, so can put a state that dispersion binds, as it does a large adsorbed molecule, far too high. The methods' agreement is therefore also counted without it."], "members": [{"member": "at neighbouring atoms of two dimers in one row (Si–Cl and Si–H)", "note": "Its own record lists a doubt.", "r²SCAN+rVV10": 2.8, "HSE06-D3(BJ)": 2.7, "rev-vdW-DF2": 2.36, "RPBE": 2.05}, {"member": "at the two atoms of one dimer (Si–Cl and Si–H)", "note": "Its own record lists a doubt.", "r²SCAN+rVV10": 2.93, "HSE06-D3(BJ)": 2.88, "rev-vdW-DF2": 2.67, "RPBE": 2.34}], "agreement": {"margin": 0.03, "all methods but RPBE": {"on_each_member's_sign": {"agree": 2, "disagree": 0}, "on_each_pair's_order": {"agree": 1, "disagree": 0}}, "all methods": {"on_each_member's_sign": {"agree": 2, "disagree": 0}, "on_each_pair's_order": {"agree": 1, "disagree": 0}}, "HSE06-D3(BJ) against r²SCAN+rVV10": {"on_each_member's_sign": {"agree": 2, "disagree": 0}, "on_each_pair's_order": {"agree": 1, "disagree": 0}, "mean_difference": -0.075, "mean_absolute_difference_as_percent_of_the_mean_size": 2.6, "mean_absolute_difference_in_changes_between_members_as_percent_of_their_mean_size": 38.5}, "rev-vdW-DF2 against r²SCAN+rVV10": {"on_each_member's_sign": {"agree": 2, "disagree": 0}, "on_each_pair's_order": {"agree": 1, "disagree": 0}, "mean_difference": -0.35, "mean_absolute_difference_as_percent_of_the_mean_size": 12.2, "mean_absolute_difference_in_changes_between_members_as_percent_of_their_mean_size": 138.5}, "RPBE against r²SCAN+rVV10": {"on_each_member's_sign": {"agree": 2, "disagree": 0}, "on_each_pair's_order": {"agree": 1, "disagree": 0}, "mean_difference": -0.67, "mean_absolute_difference_as_percent_of_the_mean_size": 23.4, "mean_absolute_difference_in_changes_between_members_as_percent_of_their_mean_size": 123.1}}}]}